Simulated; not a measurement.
{"material": "amorphous Si₄₂S₅₈", "nominal_atomic_percent": {"S": 58.0, "Si": 42.0}, "how_its_cells_were_made": "A learned potential (a NEP) cooled 6 melts of about 100 atoms (starting temperature 1200 K) at 0.7 K/ps, under 0.3 GPa, and another, PET-MAD, annealed them. VASP, in r²SCAN+rVV10 without spin, then relaxed each glass's atoms and volume at 0 K. The melts were cooled under a load, which was chosen to bring six trial glasses near their measured densities. So fast a quench leaves more disorder than a real glass has, and the composition may really crystallise or unmix.", "cell": "Number 4 of 6. One cell's values scatter about the glass's.", "atoms_in_the_cell": {"S": 58, "Si": 42}, "structure": {"method": "A learned potential's quench, last relaxed in r²SCAN+rVV10 by our DFT code.", "cubic_cell_side_angstrom": 14.138, "positions_angstrom": {"S": [[2.37, 6.41, 13.79], [8.28, 2.27, 3.65], [3.93, 4.49, 11.01], [5.27, 14.07, 5.97], [8.33, 6.66, 10.8], [0.56, 4.8, 11.25], [9.86, 4.51, 13.13], [1.07, 0.35, 3.98], [13.69, 8.65, 8.44], [8.67, 12.32, 9.53], [2.69, 7.69, 10.83], [13.76, 12.95, 9.62], [8.46, 8.35, 5.94], [2.32, 13.18, 11.92], [9.6, 9.36, 8.69], [11.24, 0.71, 3.78], [9.6, 0.32, 6.62], [1.23, 11.16, 6.14], [10.35, 1.45, 9.81], [5.85, 8.71, 4.37], [10.91, 10.86, 5.74], [9.16, 12.27, 1.84], [12.87, 1.84, 0.96], [12.48, 11.34, 2.94], [12.25, 0.15, 12.48], [5.44, 1.09, 2.44], [2.68, 9.13, 3.66], [13.86, 8.25, 12.19], [2.63, 7.87, 6.97], [8.42, 8.66, 1.35], [11.02, 6.01, 8.57], [11.13, 7.88, 3.61], [8.12, 5.48, 4.27], [2.36, 10.68, 9.48], [12.06, 6.73, 0.6], [8.99, 3.73, 7.36], [6.31, 5.92, 13.43], [1.93, 2.71, 6.06], [5.46, 3.21, 5.41], [0.46, 9.15, 1.23], [2.66, 13.68, 8.3], [0.06, 5.38, 7.2], [5.82, 4.56, 2.18], [7.06, 3.36, 11.62], [8.59, 13.95, 12.33], [4.85, 9.23, 0.97], [4.39, 10.7, 6.66], [10.84, 4.09, 2.31], [13.39, 3.37, 4.23], [2.56, 3.19, 2.52], [7.45, 11.69, 5.63], [7.78, 10.63, 12.63], [7.22, 1.17, 8.98], [13.91, 8.16, 5.11], [0.42, 12.98, 0.68], [4.19, 2.84, 13.79], [4.76, 11.89, 3.2], [13.1, 0.87, 6.8]], "Si": [[11.25, 1.38, 5.84], [11.21, 6.17, 12.84], [6.84, 3.81, 3.88], [12.94, 8.61, 0.04], [2.42, 5.79, 11.76], [10.93, 9.05, 10.36], [0.52, 7.46, 6.95], [7.66, 9.81, 4.6], [11.28, 11.04, 11.61], [4.81, 1.38, 4.46], [12.37, 7.38, 9.54], [5.36, 4.21, 12.6], [0.81, 11.91, 12.97], [12.64, 13.89, 0.4], [0.2, 1.75, 5.32], [4.65, 9.7, 2.88], [9.2, 9.34, 13.62], [2.65, 9.61, 5.68], [12.07, 5.53, 6.76], [9.08, 1.76, 8.12], [2.02, 10.19, 14.13], [8.67, 0.19, 10.24], [9.58, 3.94, 4.02], [5.44, 12.12, 5.15], [8.97, 10.28, 2.66], [10.35, 9.04, 6.71], [10.73, 3.67, 6.04], [12.07, 2.41, 2.83], [13.08, 12.5, 11.6], [2.59, 1.86, 4.2], [9.09, 11.96, 11.6], [2.63, 11.67, 7.65], [11.33, 10.31, 13.82], [11.89, 7.59, 5.59], [1.97, 8.27, 12.78], [1.71, 12.68, 9.98], [4.54, 2.93, 1.75], [11.0, 10.04, 3.74], [7.98, 5.17, 12.27], [11.28, 12.07, 1.3], [13.15, 6.28, 11.43], [9.75, 7.78, 11.95]]}}, "density": {"method": "The volume that VASP's r²SCAN+rVV10 gave after the learned potential's quench.", "known_error": "It was about 4% under the measured density in 32 chalcogenide glasses and films.", "g_per_cm3": 1.79}, "thermal_conductivity": {"method": "Calculated by the harmonic theory of Allen and Feldman, in r²SCAN+rVV10 without spin, by our plane-wave PAW DFT code. That relaxed the cell's atoms again at its volume, to 0.003 eV/Å, and found its force constants by perturbation theory, at 300 eV and Γ. They were interpolated to 4×4×4 wavevectors, with the long-ranged forces of the Born charges. A mode's diffusivity sums its couplings to the others by the heat flux, and we gave that sum's delta function a Gaussian's standard deviation of 0.84 meV, which is four spacings of the lower half of the modes. The modes have Bose–Einstein statistics, and the structure is frozen at every temperature. Anharmonicity, the long free paths of sound waves, any electrons' heat and a film's interfaces are left out.", "known_error": "It usually reads low, and it failed its check on changes. For about 35 chalcogenide glasses and films at room temperature, it gave a median of about 0.75 of the measured value, and 0.6 to 1.15 for eight in ten. Most bulk selenides read about 0.7, as did Ge₂Sb₂Te₅, the best-measured film, while one laboratory's films and two Te-rich glasses mostly read high. It followed the changes among bulk Ge–Ga–Se glasses, but among like tellurides it did worse than assuming none. Other temperatures are unchecked, and many such glasses soften or crystallise below 600 K.", "at_300_k_w_per_m_k": 0.263, "along_x_y_and_z_at_300_k_w_per_m_k": [0.341, 0.181, 0.267], "by_temperature_w_per_m_k": {"100 K": 0.186, "150 K": 0.22, "200 K": 0.241, "250 K": 0.254, "300 K": 0.263, "400 K": 0.273, "500 K": 0.279, "600 K": 0.282}}, "dielectric_response": {"method": "Perturbation theory in r²SCAN+rVV10 by our DFT code, on one shifted k-point, with the ions' part from the harmonic modes at Γ. One soft mode can dominate that part in a cell.", "known_error": "These weren't checked against measurements, and defect levels in a quenched cell's gap can inflate them. In 99 chalcogenide cells the electronic constant was a median 6% above that of a method in VASP, and the static one 9%.", "electronic_dielectric_constant": 4.16, "static_dielectric_constant": 5.62, "mean_born_charges_e": {"S": -1.28, "Si": 1.77}}, "run_times": ["r²SCAN+rVV10 relaxation, perturbation theory with a field and Allen–Feldman sums in our DFT code (100 atoms): 488 s on 16 vCPUs (AMD EPYC)."]}